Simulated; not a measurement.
{"formula": "Pd8Sb", "space_group": "I4/mmm", "property": "optical response and colour of a metal", "method": {"name": "r²SCAN", "program": "dft", "known_error": "In our tests on 21 metals, its reflectance near 633 nm missed the measured one by 4 percentage points in the median, but by 19 to 28 in copper, TiN and AuAl₂, and in an earlier test by 38 in VN."}, "notes": ["The spectrum is that of independent particles, without local fields or spin–orbit coupling. The free electrons' damping isn't calculated, but taken as 0.1 eV. The transitions between bands are smeared by 0.1 eV, and their lifetimes, which would smooth peaks and dips, are left out.", "A reflectance is a flat surface's at normal incidence, and the colour is that of its mirror reflection in daylight. They and ε are means over polarisations. The film is free-standing and has that mean ε, and the sunlight is AM1.5G. The sphere is far smaller than the wavelength, and a value for a range is a mean over photon energy.", "The lowest plasmon is taken as the first energy at which ε₁ rises through zero with an ε₂ under 2, or under 5 if that zero is sharp."], "values": {"unscreened_plasma_energy_of_free_electrons_eV": 4.92, "least_unscreened_plasma_energy_over_polarisations_eV": 4.83, "polarisation_of_plasmon_and_onset": "none, as they are those of the mean ε", "lowest_plasmon_eV": null, "interband_onset_eV": null, "reflectance_percent": {"450 nm": 59, "550 nm": 65, "633 nm": 68, "650 nm": 68}, "permittivity_at_633_nm": {"ε1": -12, "ε2": 20}, "interband_ε2": {"0.5 eV": 124, "0.75 eV": 69, "1 eV": 44, "1.25 eV": 32, "1.5 eV": 26, "2 eV": 19, "3 eV": 9.8, "5 eV": 5.2}, "plasmonic_quality_−ε1/ε2_at_633_nm": 0.63, "colour_CIELAB": {"L*": 85, "a*": 0, "b*": 5, "C*": 5}, "sunlight_absorbed_by_an_opaque_piece_percent": 30, "daylight_through_a_10_nm_film_percent": 25, "width_of_hyperbolic_range_eV": 0.0, "absorption_of_a_small_sphere_in_water_um2_per_um3": {"400 to 700 nm": 18, "700 to 1350 nm": 3.8}, "mean_interband_ε2_from_800_to_2500_nm": 53}, "structure": {"cell": {"a": 8.316, "c": 4.012}, "sites": [["Pd", "8h", 0.333, 0.333, 0], ["Pd", "8i", 0.3338, 0, 0], ["Sb", "2a", 0, 0, 0]], "relaxed_in": "r²SCAN", "starting_structure": "a calculated one from the Alexandria database"}, "ground_state": {"method": "r²SCAN", "program": "dft", "energy_above_hull_meV_per_atom": 1, "magnetic_order": "none"}, "notes_on_the_results": {"notes": ["The free electrons' plasma energy is 4.92 eV (4.8 across c and 5.1 along c). The mean ε₁ first rises through zero at 7.06 eV, but with an ε₂ of 3.2 that is too damped to count as a plasmon. With such a loss a zero counts only if its width is under a fifth of its energy, and this one's width is 4.18 eV. The mean ε has no plasmon up to 24 eV.", "The mean ε₂ of the transitions between bands is already over 1 at 0.3 eV, the lowest energy that is looked at, so no onset is given.", "At 633 nm, depending on the polarisation, it reflects 67% across c and 70% along c, a contrast of 3 points.", "The absorption of a small sphere of it in water has no strong, clear peak between 0.5 and 5 eV, but rises to 91 μm² per μm³ by 5 eV. The sphere's plasmon needs ε₁ near −3.5 and a small ε₂.", "From 7.03 eV to 7.12 eV, ε₁ is negative for one polarisation and positive for another. But to count as hyperbolic it has to be larger in size than ε₂ in both, and no such range is 0.05 eV wide. Within that stretch it comes nearest at 7.08 eV, where ε is 0.08 + 3.3i across c and −0.07 + 3.0i along c."]}, "run_times": {"this_property": ["r²SCAN single point with independent-particle optics (9 atoms, 648 k-points, 165 bands, k·p interpolation between the k-points): 2.4 min on 4 vCPUs (AMD EPYC)."]}}